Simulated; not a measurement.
{"formula": "Na4LaY3Te8", "space_group": "R-3m", "property": "electric field gradients and quadrupole couplings", "method": {"name": "r²SCAN+rVV10", "program": "dft", "known_error": "In our tests on 74 crystals, 83 quadrupole couplings of various elements lay typically 10% from the measured ones, and within 25% four times in five, though small ones can be far off."}, "notes": ["The gradients are for atoms at rest. Vzz is the tensor's principal value of largest size. A coupling is the size of eQVzz/h, for the isotope's tabulated quadrupole moment Q (Stone, IAEA, INDC(NDS)-0833, 2021). A site's number counts its element's sites in the structure's order.", "Spin–orbit coupling is left out, which can move the gradients at and beside Te. In our tests it moved some heavy elements' by next to nothing, and Bi's in Bi₂Se₃ by over half.", "The remaining notes are on the crystal's structure and ground state.", "The gap in r²SCAN+rVV10 is typically 20 to 30% too narrow, by our tests.", "With spin–orbit coupling a gap in r²SCAN+rVV10 is usually too narrow, so it needn't be nearer the real one than the gap without."], "values": {"sites": {"Na1": {"Vzz_1e21_V_per_m2": -0.052, "asymmetry": 0.0, "Vzz_axis": "along c", "isotope": "23Na", "quadrupole_coupling_size_MHz": 0.131, "highest_NQR_line_MHz": 0.066}, "Na2": {"Vzz_1e21_V_per_m2": -0.037, "asymmetry": 0.03, "Vzz_axis": "at 37° to its shortest bond (to Te)", "isotope": "23Na", "quadrupole_coupling_size_MHz": 0.094, "highest_NQR_line_MHz": 0.047}, "La": {"Vzz_1e21_V_per_m2": 0.85, "asymmetry": 0.0, "isotope": "139La", "quadrupole_coupling_size_MHz": 4.25, "highest_NQR_line_MHz": 0.91}, "Y": {"Vzz_1e21_V_per_m2": -0.48, "asymmetry": 0.53}, "Te1": {"Vzz_1e21_V_per_m2": -1.29, "asymmetry": 0.0}, "Te2": {"Vzz_1e21_V_per_m2": -5.67, "asymmetry": 0.2}}}, "structure": {"cell": {"a": 8.905, "c": 22.299}, "sites": [["Na", "3a", 0, 0, 0], ["Na", "9e", 0.5, 0, 0], ["La", "3b", 0, 0, 0.5], ["Y", "9d", 0.5, 0, 0.5], ["Te", "6c", 0, 0, 0.2447], ["Te", "18h", 0.1617, 0.8383, 0.0869]], "relaxed_in": "r²SCAN+rVV10", "starting_structure": "a calculated one from the Alexandria database"}, "ground_state": {"method": "r²SCAN+rVV10", "program": "dft", "energy_above_hull_meV_per_atom": 5, "magnetic_order": "none"}, "run_times": {"this_property": ["r²SCAN+rVV10 single point with electric field gradients (16 atoms, 108 k-points): 11 s on 16 vCPUs (Intel Xeon)."]}}